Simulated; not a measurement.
{"formula": "Pd2Ag6Au3", "space_group": "P-1", "property": "plasma frequency and Fermi velocity", "method": {"name": "r²SCAN", "program": "The DFT code and BoltzTraP2 26.3.1", "known_error": "In our tests on 28 metals, its plasma frequencies missed the measured ones by 13% in the median and were mostly too high, most of all in the magnets Fe and FeSn, at 1.7 and 2.6 times the measured."}, "caution": "Some of these results are doubtful; see the notes after them.", "structure": {"cell": {"a": 4.967, "b": 6.449, "c": 6.425, "alpha": 107.24, "beta": 97.29, "gamma": 104.97}, "sites": [["Pd", "2i", 0.4572, 0.8198, 0.0902], ["Ag", "2i", 0.0888, 0.3602, 0.8185], ["Ag", "2i", 0.1838, 0.7289, 0.6409], ["Ag", "2i", 0.2757, 0.0908, 0.4542], ["Au", "1a", 0, 0, 0], ["Au", "2i", 0.3661, 0.46, 0.2705]], "relaxed_in": "r²SCAN", "starting_structure": "a calculated one from the Alexandria database"}, "values": {"plasma_frequency_eV": null, "rms_fermi_velocity_1e5_m_per_s": null, "resistivity_times_mean_free_path_1e-16_ohm_m2": null}, "ground_state": {"method": "r²SCAN", "program": "dft", "energy_above_hull_meV_per_atom": 9, "magnetic_order": "none"}, "notes_on_the_results": {"notes": ["BoltzTraP2 interpolated the bands from 1562 irreducible k-points. The sums over the Fermi surface are at 300 K, without spin–orbit coupling. The plasma frequency is Drude's, unscreened. All electrons are taken to have one mean free path λ, which isn't calculated. Correlations that make electrons heavier are left out. The figures below failed a check, so they are only a guide, and aren't given as values.", "The plasma frequency is 6.38 eV at 18° from the normal to the bc plane, 6.14 at 33° from the normal to the ab plane and 5.58 at 10° from b, with a root mean square of 6.04. The root-mean-square velocity is 9.09 × 10⁵ m/s.", "The resistivity times λ is 12.2 × 10⁻¹⁶ Ω m² at 4° from the normal to the bc plane, 13.1 at 18° from the normal to the ab plane and 14.4 at 14° from b, with a harmonic mean of 13.2.", "These figures aren't quite converged: between the two densest k-meshes that were used, the lowest, the middle and the highest plasma frequency differ by 0.34, 0.30 and 0.30 eV, and their root mean square by 5%.", "These figures fail our check of the slopes at some points, where the interpolated ones are about 7% too shallow."]}, "run_times": {"this_property": ["r²SCAN single point with band energies, 6 runs (11 atoms, 240 k-points): from 20 s (bands at 212 k-points) to 49 s (bands at 781 k-points) on 16 vCPUs (AMD EPYC), summing to 3.4 min.", "BoltzTraP2, band interpolation and Boltzmann transport, 3 runs (11 atoms): from 13 s (5 bands, 212 irreducible k-points) to 16 s (6 bands, 1,562 irreducible k-points) on 4 vCPUs (AMD EPYC), summing to 43 s.", "Together these used 56 vCPU-minutes."]}}